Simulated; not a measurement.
{"series": "Ions by the loss of F from diatomic halogens, in the gas", "what_changes": "the two halogens", "about": "These values are gathered from the members' own records, and the series may have further members that aren't given here. A pair of members is compared in the methods that have both. The methods disagree on it if two put it in opposite orders, each by more than any stated margin, and it's otherwise too close to tell if one is within that margin. Signs are counted likewise. A percentage is null where the mean size is within the margin. Agreement between methods doesn't show that they're right.", "quantities": [{"quantity": "the threshold at 0 K of dissociative ionisation, in eV", "methods_and_checks": ["A threshold is the least energy that an electron has to bring for the parts at rest, with no barrier or resonance calculated, and a negative one means that the step gives out energy. Single points in PySCF, in a triple-zeta basis with diffuse functions (quadruple zeta for CCSD(T)), on ωB97X-D3(BJ) structures, with a shared spin–orbit shift and, unless the value is vertical, zero-point energy. A member may never have been made. Each ion has the lowest form that any start reached. Other isomers weren't searched for, and may lie lower. The check that follows covers only the members that are marked as within it. On 16 measured thresholds of dissociative ionisation (of halomethanes, three hydrides and three carbonyls), ωB97M-V is off by a mean of 0.25 eV (2.1%), which passes the limit of 3% that was set beforehand, as do its trends."], "members": [{"member": "e⁻ + F2 → F⁺ + F + 2 e⁻", "note": "It's within the check.", "ωB97M-V": 18.97, "PBE0-D3(BJ)": 18.87, "r²SCAN-D4": 19.12, "B2GP-PLYP-D3(BJ)": 18.7, "CCSD(T)": 18.85}, {"member": "e⁻ + ClF → Cl⁺ + F + 2 e⁻", "ωB97M-V": 15.63, "PBE0-D3(BJ)": 15.52, "r²SCAN-D4": 15.62, "B2GP-PLYP-D3(BJ)": 15.31, "CCSD(T)": 15.43}, {"member": "e⁻ + BrF → Br⁺ + F + 2 e⁻", "ωB97M-V": 14.2, "PBE0-D3(BJ)": 14.21, "r²SCAN-D4": 14.35, "B2GP-PLYP-D3(BJ)": 14.06, "CCSD(T)": 14.17}, {"member": "e⁻ + IF → I⁺ + F + 2 e⁻", "ωB97M-V": 12.98, "PBE0-D3(BJ)": 12.98, "r²SCAN-D4": 13.07, "B2GP-PLYP-D3(BJ)": 12.86, "CCSD(T)": 12.96}], "agreement": {"margin": 0.05, "all methods": {"on_each_member's_sign": {"agree": 4, "disagree": 0}, "on_each_pair's_order": {"agree": 6, "disagree": 0}}, "PBE0-D3(BJ) against ωB97M-V": {"on_each_member's_sign": {"agree": 4, "disagree": 0}, "on_each_pair's_order": {"agree": 6, "disagree": 0}, "mean_difference": -0.05, "mean_absolute_difference_as_percent_of_the_mean_size": 0.4, "mean_absolute_difference_in_changes_between_members_as_percent_of_their_mean_size": 2.4}, "r²SCAN-D4 against ωB97M-V": {"on_each_member's_sign": {"agree": 4, "disagree": 0}, "on_each_pair's_order": {"agree": 6, "disagree": 0}, "mean_difference": 0.095, "mean_absolute_difference_as_percent_of_the_mean_size": 0.6, "mean_absolute_difference_in_changes_between_members_as_percent_of_their_mean_size": 2.8}, "B2GP-PLYP-D3(BJ) against ωB97M-V": {"on_each_member's_sign": {"agree": 4, "disagree": 0}, "on_each_pair's_order": {"agree": 6, "disagree": 0}, "mean_difference": -0.212, "mean_absolute_difference_as_percent_of_the_mean_size": 1.4, "mean_absolute_difference_in_changes_between_members_as_percent_of_their_mean_size": 3.8}, "CCSD(T) against ωB97M-V": {"on_each_member's_sign": {"agree": 4, "disagree": 0}, "on_each_pair's_order": {"agree": 6, "disagree": 0}, "mean_difference": -0.0925, "mean_absolute_difference_as_percent_of_the_mean_size": 0.6, "mean_absolute_difference_in_changes_between_members_as_percent_of_their_mean_size": 3.2}}}, {"quantity": "the threshold at 0 K of dissociative attachment, with the electron on what remains, in eV", "methods_and_checks": ["A threshold is the least energy that an electron has to bring for the parts at rest, with no barrier or resonance calculated, and a negative one means that the step gives out energy. Single points in PySCF, in a triple-zeta basis with diffuse functions (quadruple zeta for CCSD(T)), on ωB97X-D3(BJ) structures, with a shared spin–orbit shift and, unless the value is vertical, zero-point energy. A member may never have been made. Each ion has the lowest form that any start reached. Other isomers weren't searched for, and may lie lower. Thresholds of attachment aren't checked against measurements."], "members": [{"member": "e⁻ + F2 → F⁻ + F", "ωB97M-V": -1.79, "PBE0-D3(BJ)": -1.78, "r²SCAN-D4": -1.69, "B2GP-PLYP-D3(BJ)": -2.03, "CCSD(T)": -1.82}, {"member": "e⁻ + ClF → Cl⁻ + F", "ωB97M-V": -0.94, "PBE0-D3(BJ)": -0.98, "r²SCAN-D4": -0.98, "B2GP-PLYP-D3(BJ)": -1.08, "CCSD(T)": -0.99}, {"member": "e⁻ + BrF → Br⁻ + F", "ωB97M-V": -0.74, "PBE0-D3(BJ)": -0.8, "r²SCAN-D4": -0.79, "B2GP-PLYP-D3(BJ)": -0.84, "CCSD(T)": -0.77}, {"member": "e⁻ + IF → I⁻ + F", "ωB97M-V": -0.27, "PBE0-D3(BJ)": -0.35, "r²SCAN-D4": -0.31, "B2GP-PLYP-D3(BJ)": -0.32, "CCSD(T)": -0.23}], "agreement": {"margin": 0.05, "all methods": {"on_each_member's_sign": {"agree": 4, "disagree": 0}, "on_each_pair's_order": {"agree": 6, "disagree": 0}}, "PBE0-D3(BJ) against ωB97M-V": {"on_each_member's_sign": {"agree": 4, "disagree": 0}, "on_each_pair's_order": {"agree": 6, "disagree": 0}, "mean_difference": -0.0425, "mean_absolute_difference_as_percent_of_the_mean_size": 5.1, "mean_absolute_difference_in_changes_between_members_as_percent_of_their_mean_size": 6.1}, "r²SCAN-D4 against ωB97M-V": {"on_each_member's_sign": {"agree": 4, "disagree": 0}, "on_each_pair's_order": {"agree": 6, "disagree": 0}, "mean_difference": -0.0075, "mean_absolute_difference_as_percent_of_the_mean_size": 6.1, "mean_absolute_difference_in_changes_between_members_as_percent_of_their_mean_size": 9.5}, "B2GP-PLYP-D3(BJ) against ωB97M-V": {"on_each_member's_sign": {"agree": 4, "disagree": 0}, "on_each_pair's_order": {"agree": 6, "disagree": 0}, "mean_difference": -0.132, "mean_absolute_difference_as_percent_of_the_mean_size": 14.2, "mean_absolute_difference_in_changes_between_members_as_percent_of_their_mean_size": 12.8}, "CCSD(T) against ωB97M-V": {"on_each_member's_sign": {"agree": 4, "disagree": 0}, "on_each_pair's_order": {"agree": 6, "disagree": 0}, "mean_difference": -0.0175, "mean_absolute_difference_as_percent_of_the_mean_size": 4.0, "mean_absolute_difference_in_changes_between_members_as_percent_of_their_mean_size": 5.7}}}, {"quantity": "the threshold at 0 K of dissociative attachment, with the electron on what is lost, in eV", "methods_and_checks": ["A threshold is the least energy that an electron has to bring for the parts at rest, with no barrier or resonance calculated, and a negative one means that the step gives out energy. Single points in PySCF, in a triple-zeta basis with diffuse functions (quadruple zeta for CCSD(T)), on ωB97X-D3(BJ) structures, with a shared spin–orbit shift and, unless the value is vertical, zero-point energy. A member may never have been made. Each ion has the lowest form that any start reached. Other isomers weren't searched for, and may lie lower. Thresholds of attachment aren't checked against measurements."], "members": [{"member": "e⁻ + ClF → Cl + F⁻", "ωB97M-V": -0.69, "PBE0-D3(BJ)": -0.68, "r²SCAN-D4": -0.69, "B2GP-PLYP-D3(BJ)": -0.93, "CCSD(T)": -0.81}, {"member": "e⁻ + BrF → Br + F⁻", "ωB97M-V": -0.85, "PBE0-D3(BJ)": -0.76, "r²SCAN-D4": -0.75, "B2GP-PLYP-D3(BJ)": -0.96, "CCSD(T)": -0.85}, {"member": "e⁻ + IF → I + F⁻", "ωB97M-V": -0.68, "PBE0-D3(BJ)": -0.6, "r²SCAN-D4": -0.6, "B2GP-PLYP-D3(BJ)": -0.76, "CCSD(T)": -0.64}], "agreement": {"margin": 0.05, "all methods": {"on_each_member's_sign": {"agree": 3, "disagree": 0}, "on_each_pair's_order": {"agree": 1, "disagree": 0, "too_close_to_tell": 2}}, "PBE0-D3(BJ) against ωB97M-V": {"on_each_member's_sign": {"agree": 3, "disagree": 0}, "on_each_pair's_order": {"agree": 2, "disagree": 0, "too_close_to_tell": 1}, "mean_difference": 0.06, "mean_absolute_difference_as_percent_of_the_mean_size": 8.1, "mean_absolute_difference_in_changes_between_members_as_percent_of_their_mean_size": 47.1}, "r²SCAN-D4 against ωB97M-V": {"on_each_member's_sign": {"agree": 3, "disagree": 0}, "on_each_pair's_order": {"agree": 2, "disagree": 0, "too_close_to_tell": 1}, "mean_difference": 0.06, "mean_absolute_difference_as_percent_of_the_mean_size": 8.1, "mean_absolute_difference_in_changes_between_members_as_percent_of_their_mean_size": 58.8}, "B2GP-PLYP-D3(BJ) against ωB97M-V": {"on_each_member's_sign": {"agree": 3, "disagree": 0}, "on_each_pair's_order": {"agree": 1, "disagree": 0, "too_close_to_tell": 2}, "mean_difference": -0.143, "mean_absolute_difference_as_percent_of_the_mean_size": 19.4, "mean_absolute_difference_in_changes_between_members_as_percent_of_their_mean_size": 94.1}, "CCSD(T) against ωB97M-V": {"on_each_member's_sign": {"agree": 3, "disagree": 0}, "on_each_pair's_order": {"agree": 1, "disagree": 0, "too_close_to_tell": 2}, "mean_difference": -0.0267, "mean_absolute_difference_as_percent_of_the_mean_size": 7.2, "mean_absolute_difference_in_changes_between_members_as_percent_of_their_mean_size": 94.1}}}]}